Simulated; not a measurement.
{"formula": "La2YScP4", "space_group": "P2/m", "property": "plasma frequency and Fermi velocity", "method": {"name": "r²SCAN", "program": "The DFT code and BoltzTraP2 26.3.1", "known_error": "In our tests on 28 metals, its plasma frequencies missed the measured ones by 13% in the median and were mostly too high, most of all in the magnets Fe and FeSn, at 1.7 and 2.6 times the measured."}, "notes": ["The sums over the Fermi surface are at 300 K, without spin–orbit coupling. The plasma frequency is Drude's, unscreened. All electrons are taken to have one mean free path λ, which isn't calculated. Correlations that make electrons heavier are left out."], "caution": "Some of these results are doubtful; see the notes after them.", "structure": {"cell": {"a": 7.088, "b": 4.101, "c": 7.096, "beta": 109.5}, "sites": [["La", "1a", 0, 0, 0], ["La", "1f", 0, 0.5, 0.5], ["Y", "1e", 0.5, 0.5, 0], ["Sc", "1g", 0.5, 0, 0.5], ["P", "2m", 0.2691, 0, 0.7499], ["P", "2n", 0.2734, 0.5, 0.2641]], "relaxed_in": "r²SCAN", "starting_structure": "a calculated one from the Alexandria database"}, "values": {"plasma_frequency_eV": 1.06, "rms_fermi_velocity_1e5_m_per_s": 3.91, "resistivity_times_mean_free_path_1e-16_ohm_m2": 185, "lowest_plasma_frequency_eV": 0.99, "highest_plasma_frequency_eV": 1.17, "resistivity_times_mean_free_path_along_best_axis_1e-16_ohm_m2": 155, "resistivity_times_mean_free_path_along_worst_axis_1e-16_ohm_m2": 208}, "ground_state": {"method": "r²SCAN", "program": "dft", "energy_above_hull_meV_per_atom": 55, "magnetic_order": "none"}, "notes_on_the_results": {"notes": ["The plasma frequency is 1.17 eV at 4° from [10−1], 1.00 along b and 0.99 at 4° from [101], with a root mean square of 1.06. On their own k-mesh, these sums have 0.068 states per eV and atom at the Fermi level.", "The resistivity times λ is 155 × 10⁻¹⁶ Ω m² at 2° from [10−1], 201 along b and 208 at 2° from [101], with a harmonic mean of 185.", "A check of the slopes at some points suggests that the interpolation makes the plasma frequency about 4% too low.", "In this method it has few carriers, whose number rests on a slight overlap of the bands, so these figures are only rough."]}, "run_times": {"this_property": ["r²SCAN single point with band energies, 18 runs (8 atoms, 240 k-points): from 9 s (bands at 113 k-points) to 43 s (bands at 2,056 k-points) on 16 vCPUs (AMD EPYC), summing to 7.6 min.", "BoltzTraP2, band interpolation and Boltzmann transport, 4 runs (8 atoms, 5 bands): from 3 s (113 irreducible k-points) to 22 s (2,194 irreducible k-points) on 4 vCPUs (AMD EPYC), summing to 34 s.", "BoltzTraP2, band interpolation and Boltzmann transport, 2 runs (8 atoms, 5 bands): 99 s (6,168 irreducible k-points) and 11 min (12,630 irreducible k-points) on 32 vCPUs.", "Together these used 9.0 vCPU-hours."]}}